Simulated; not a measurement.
{"formula": "CaSc2O4", "space_group": "Cmcm", "property": "point defect", "of": {"defect": "N on O's site", "site": ["O", "4a", 0, 0, 0]}, "method": {"name": "r²SCAN supercell at one k-point, searched from several starting structures in PBEsol, relaxed in VASP, given its energies by single points in our DFT code, corrected for its size, and set against HSE06's band edges", "program": "VASP 6.6.1 for the supercells' structures, with our DFT code for their energies, our DFT code for the band edges and the permittivity, and pydefect 0.10.1 for the correction", "known_error": "Twenty-four acceptors' levels were 0.26 eV from measured ones on average, and mostly too deep; formation energies were 0.5 eV off for Schottky and Frenkel pairs, nearly all in halides, and a like calculation of neutral oxygen vacancies was 0.8 eV off. All those tests but the oxygen vacancies' had VASP's energies for the supercells, and not our DFT code's. The cells weren't relaxed again in our DFT code, which would usually change the energies only slightly. A capture's relaxation and emission peak are more sensitive to that."}, "notes": ["The remaining notes are on the crystal's structure and ground state.", "The gap in r²SCAN is typically 20 to 30% too narrow, by our tests."], "caution": "Some of these results are doubtful; see the notes after them.", "structure": {"cell": {"a": 3.111, "b": 10.277, "c": 10.363}, "sites": [["Ca", "4c", 0, 0.1121, 0.25], ["Sc", "8f", 0, 0.3663, 0.0724], ["O", "4a", 0, 0, 0], ["O", "4c", 0, 0.4505, 0.25], ["O", "8f", 0, 0.2657, 0.61]], "relaxed_in": "r²SCAN", "starting_structure": "a calculated one from the Alexandria database"}, "values": {"host_band_gap_eV": 4.49, "stable_charges": [0, -1], "further_charges_may_be_stable": true, "transition_levels": [{"charges": "0/-1", "above_valence_band_eV": 1.8, "below_conduction_band_eV": 2.69}], "formation_energy_with_fermi_level_at_valence_band_top_eV": {"0": 2.11, "-1": 3.91}, "formation_energy_with_fermi_level_in_mid_gap_eV": 1.66, "growth_for_these_energies": {"favours_the_defect": "most", "chemical_potentials_from_elements_at_0_K_eV": {"N": -1.03, "O": -4.21}, "in_equilibrium_with": ["N₂ gas at 1000 K and 1 bar", "solid CaO from the Materials Project", "solid ScN from the Materials Project"]}, "unpaired_electrons": {"0": 1, "-1": 0}, "capture_of_a_carrier": {"charge_before": 0, "captures": "electron", "zero_phonon_line_eV": 2.69, "relaxation_energy_eV": null, "mean_phonon_energy_meV": null, "huang_rhys_factor": null, "classical_barrier_to_nonradiative_capture_eV": null, "emission_peak_if_radiative_eV": null, "emission_width_at_300_K_eV": null}}, "ground_state": {"method": "r²SCAN", "program": "our DFT code", "energy_above_hull_meV_per_atom": 16, "magnetic_order": "none"}, "notes_on_the_results": {"notes": ["Charges from +1 to −1 were calculated, in a supercell of 98 atoms whose images lie 10.3 Å apart. There, at one mean-value k-point, away from Γ, VASP relaxed ten defect structures with PBEsol, and then, with r²SCAN, the best at each charge that the defect held. A relaxation stops, often at its first step in the second functional, once it is predicted to gain under 4 meV more in the first or 8 meV in the second, and that gain is counted. One that runs out of steps may have up to 50 meV left. The size correction (after Kumagai and Oba) uses a static permittivity of 18 to 23 by axis. Of three sites it is on the one that is lowest at a charge of −1, by 0.54 and 1.05 eV in PBEsol. Its other charges were started only there, and on another site its levels may differ.", "Aligned by the mean electrostatic potential, HSE06's valence-band top lies 0.70 eV below r²SCAN's, and its conduction-band bottom 0.46 eV above r²SCAN's, whose gap is 3.32 eV with the supercell's settings. Unless it is said below, a deep level stays put while those edges move, so its depth changes by that edge's shift.", "The formation energies and levels are from single points in our DFT code with r²SCAN, at the same k-point, on the structures that VASP relaxed: the perfect cell's and the defect's at charges of +1, 0 and −1. The elements' energies are our DFT code's too, as the chemical potentials are. The structures, the spins, the orbitals that decide which states count and the relaxation that follows a capture are VASP's. So are r²SCAN's own gap and band edges above.", "At a charge of −1, it has 4 Sc at 2.16 Å, where O had 4 Sc at 2.21 Å. At a charge of 0, with one unpaired electron and 71% of the atoms' spin on one N, it has 4 Sc at 2.25 Å, where O had 4 Sc at 2.21 Å. At a charge of +1, it has 4 Sc at 2.25 Å, where O had 4 Sc at 2.21 Å.", "At a charge of 0 the defect can capture an electron from the conduction-band bottom, which frees 2.69 eV. The energy that the atoms then give to phonons is too sensitive to the small forces that were left on the initial structure, so it isn't given, and nor is what follows from it. Any error in HSE06's gap passes into these energies.", "At a charge of +1, but for the move of the valence-band top to HSE06's, holes are bound hardly more deeply than in the perfect crystal, if at all, and may lie on the host. So that charge isn't counted. Whether a charge more positive than 0 is stable isn't known, since that turns on an energy that this method can't give.", "These numbers aren't settled, and are only for information. With the Fermi level at the valence-band top, the formation energy came out at 1.89 eV at a charge of +1. Counted from the valence-band top, the runs put the level (+1/0) at 0.22 eV.", "N₂ and O₂ are taken as no richer than at 1000 K and 1 bar, and all else is at 0 K. With the Fermi level less than 0.58 eV below the conduction-band bottom its energy is below zero, so it would form until it had pushed the Fermi level back.", "Only the nearest neighbours are listed, so longer bonds may be left out. HSE06 often makes so wide a gap too narrow, by a few tenths of an eV or, in the widest, by over 2 eV, so levels may lie further from one edge or both than is given, and one just inside the true gap may be missed. The edges' error also passes into the formation energies of charged states, and of those with a shallow or localised carrier.", "The remaining notes are on the crystal's structure and ground state.", "The crystal lies 16 meV per atom above another structure of this formula, a measured one (COD 1528585) in space group Pnma."]}, "run_times": {"this_property": ["Our DFT code, r²SCAN single point (14 atoms, 80 k-points): 13 s on 4 vCPUs (AMD EPYC).", "Our DFT code, HSE06 single point (14 atoms, 48 k-points): 42 s on 16 vCPUs (AMD EPYC).", "Our DFT code, r²SCAN single point with band energies (14 atoms, 108 k-points, bands at 4 k-points): 12 s on 4 vCPUs (AMD EPYC).", "Our DFT code, r²SCAN DFPT Γ-point phonons, permittivity and Born charges with their ground state (14 atoms, 80 k-points, further k-points of its own for the field's response): 26 s on 16 vCPUs (AMD EPYC).", "pydefect, finite-size charge corrections, 12 runs: 2 to 3 s each on 4 vCPUs (AMD EPYC), summing to 29 s.", "Our DFT code, r²SCAN single point, 4 runs (98 atoms, 1 k-point): from 63 s (charged cell) to 2.6 min (spin-polarised) on 4 vCPUs (Intel Xeon), summing to 6.6 min.", "Its runs, timed or not, include those on the perfect crystal, and any on an element, but not those behind its hull of competing phases."]}}